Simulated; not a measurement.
{"formula": "C10H16N2O3S4", "space_group": "C2/c", "property": "refractive index and optical absorption", "method": {"name": "r²SCAN+rVV10 by independent particles, moved to HSE06's gap, without excitons, local fields, phonons or spin–orbit coupling", "program": "dft", "known_error": "In our tests on three crystals of molecules or rare-gas atoms the refractive index was 6 to 9% too high, partly because their relaxed cells are denser than the measured ones."}, "notes": ["Local fields, which are strong in a molecule or a molecular ion, would lower the index most along its bonds, and can halve the birefringence, though they hardly changed a carbonate's.", "The onsets rest on HSE06's gap, which is too narrow in such crystals, and leave out excitons, which lower a real edge and so take back much of that error, or reverse it. In our two tests, that gap lay 0.3 and 0.4 eV above the measured edge of absorption.", "Coordinates of k are in the reciprocal axes of the conventional cell.", "The remaining notes are on the crystal's structure and ground state.", "In a crystal of molecules, the gap in r²SCAN+rVV10 was typically 35 to 45% narrower than by G₀W₀ in our tests."], "structure": {"cell": {"a": 24.985, "b": 3.951, "c": 14.796, "beta": 104.6}, "sites": [["C", "8f", 0.0712, 0.0185, 0], ["C", "8f", 0.1101, 0.1318, 0.0875], ["C", "8f", 0.1251, 0.3799, 0.2364], ["C", "8f", 0.1658, 0.0953, 0.1157], ["C", "8f", 0.2042, 0.0492, 0.5635], ["H", "8f", 0.0181, 0.2194, 0.1769], ["H", "8f", 0.0323, 0.1779, 0.7738], ["H", "8f", 0.0423, 0.1665, 0.5155], ["H", "8f", 0.0467, 0.229, 0.9632], ["H", "8f", 0.0935, 0.0999, 0.4539], ["H", "8f", 0.184, 0.0611, 0.489], ["H", "8f", 0.2175, 0.3047, 0.5874], ["H", "8f", 0.2416, 0.105, 0.073], ["O", "4e", 0, 0.9723, 0.25], ["O", "8f", 0.0344, 0.3741, 0.1365], ["N", "8f", 0.0891, 0.2892, 0.1555], ["S", "8f", 0.1114, 0.4255, 0.8284], ["S", "8f", 0.1898, 0.2517, 0.2289]], "relaxed_in": "r²SCAN+rVV10", "starting_structure": "a measured one from the Crystallography Open Database"}, "values": {"refractive_index_at_long_wavelengths": 1.86, "electronic_permittivity": 3.46, "refractive_index_at_589_nm": 1.93, "refractive_index_at_589_nm_by_polarisation": {"along b": 1.76, "at 50° from a": 1.93, "at 35° from c": 2.08}, "birefringence_at_long_wavelengths": 0.264, "birefringence_at_589_nm": 0.321, "abbe_number": 16, "onset_of_direct_absorption_at_1_per_μm_eV": 3.79, "onset_above_band_gap_eV": 0.0, "onset_of_direct_absorption_at_10_per_μm_eV": 3.81, "direct_absorption_at_589_nm_per_μm": 0, "efficiency_of_an_ideal_solar_cell_0.5_μm_thick_by_direct_absorption_percent": 0.3}, "ground_state": {"method": "r²SCAN+rVV10", "program": "dft", "energy_above_hull_meV_per_atom": 243, "magnetic_order": "none"}, "notes_on_the_results": {"notes": ["Every transition is moved up by 0.74 eV, which makes the least direct gap 3.79 eV, as in HSE06. That is also its band gap.", "The transition across r²SCAN+rVV10's least direct gap, at a point near k = (1, 0.42, 0), is weak: its Kane energy 2|p|²/m is 0.59 eV, as a mean over polarisations. The first transition at that point whose mean Kane energy is 1 eV or more lies 0.13 eV higher. But absorption is strong just above that gap, so the transition across the least direct gap doesn't describe the edge.", "Some polarisation reaches 1 per μm at 3.79 eV, and at 4.98 eV all of them do, a spread of 1.19 eV. The first polarisation lies at 31° from c and the last at 43° from a, 88° apart.", "Up to 11 eV, the mean ε₂, smoothed by 0.1 eV, has peaks of 4.7 at 4.0 eV, 2.4 at 5.8 eV, 3.6 at 7.5 eV and 3.0 at 9.1 eV.", "The remaining notes are on the crystal's structure and ground state.", "Its volume ends 9% smaller than in the measured structure from which it began. The calculation leaves out thermal and zero-point expansion."]}, "run_times": {"this_property": ["HSE06 single point with band energies (70 atoms, 10 k-points, bands at 5 k-points): 65 s on 32 vCPUs (Intel Xeon).", "r²SCAN+rVV10 single point with independent-particle optics (70 atoms, 40 k-points, 20-point k-mesh for the optics, 278 bands, k·p interpolation between the k-points): 29 s on 16 vCPUs (AMD EPYC).", "r²SCAN+rVV10 single point with independent-particle optics (70 atoms, 40 k-points, 1 k-point for the optics, 98 empty bands): 24 s on 16 vCPUs (AMD EPYC).", "Together these used 49 vCPU-minutes."]}}